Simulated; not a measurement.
{"formula": "Rh2O3", "space_group": "Pbcn", "property": "refractive index and optical absorption", "method": {"name": "r²SCAN by independent particles, moved to HSE06's gap, without excitons, local fields, phonons or spin–orbit coupling", "program": "dft", "known_error": "In our test on pyrite, in which so large a shift was set by d levels, this method put the edge of absorption over 1 eV too high."}, "notes": ["If this gap lies between the filled and the empty d levels of Rh, excitations within that shell can absorb light far below it.", "The onsets share the error of HSE06's gap. In our tests on 13 compounds of Ru, Rh or Os without moments, to which it gave under 2.3 eV, HSE06's gap was always wider than the measured one, by 0.35 eV on average.", "Coordinates of k are in the reciprocal axes of the conventional cell.", "The remaining notes are on the crystal's structure and ground state.", "The measured crystal that matches it was made under high pressure, and may be only metastable at normal pressure."], "caution": "Some of these results are doubtful; see the notes after them.", "values": {"refractive_index_at_long_wavelengths": 3.24, "electronic_permittivity": 10.5, "refractive_index_at_589_nm": 3.63, "refractive_index_at_589_nm_by_polarisation": {"along a": 3.43, "along b": 3.67, "along c": 3.79}, "birefringence_at_long_wavelengths": 0.257, "birefringence_at_589_nm": 0.36, "abbe_number": null, "onset_of_direct_absorption_at_1_per_μm_eV": 2.59, "onset_above_band_gap_eV": 0.05, "onset_of_direct_absorption_at_10_per_μm_eV": 2.98, "direct_absorption_at_589_nm_per_μm": 0, "efficiency_of_an_ideal_solar_cell_0.5_μm_thick_by_direct_absorption_percent": 10.3}, "structure": {"cell": {"a": 7.265, "b": 5.182, "c": 5.389}, "sites": [["Rh", "8d", 0.1063, 0.2497, 0.0308], ["O", "4c", 0, 0.5511, 0.25], ["O", "8d", 0.1512, 0.1063, 0.3871]], "relaxed_in": "r²SCAN", "starting_structure": "a measured one from the Crystallography Open Database"}, "ground_state": {"method": "r²SCAN", "program": "dft", "energy_above_hull_meV_per_atom": 0, "magnetic_order": "none"}, "notes_on_the_results": {"notes": ["The shift to HSE06's gap, of 1.56 eV, is probably set by d or f levels. It would then be false for the other transitions, and this spectrum far from the real one.", "Every transition is moved up by 1.56 eV, which makes the least direct gap 2.54 eV, as in HSE06. That is also its band gap.", "The transition across r²SCAN's least direct gap, at a point near k = (0, 0.17, 0), is weak: its Kane energy 2|p|²/m is 0.06 eV, as a mean over polarisations (0.19 along a, 0.00 along b and 0.00 along c). No transition at that point up to 3.0 eV higher has a mean Kane energy of 1 eV.", "Some polarisation reaches 1 per μm at 2.54 eV, and at 2.72 eV all of them do, a spread of 0.17 eV. By axis, it is first reached at 2.54 eV along a, 2.72 eV along b and 2.65 eV along c.", "Up to 10 eV, the mean ε₂, smoothed, has peaks of 17 at 3.5 eV and 8.4 at 7.3 eV.", "The mean index rises by 0.4683 from 656 to 486 nm, for an Abbe number of 5.6, which doesn't count, since the crystal absorbs at or near those wavelengths.", "Sunlight (AM1.5G) offers 5.7 mA/cm² above the band gap of 2.54 eV, of which a film 500 nm thick on a mirror, with no reflection at its front, absorbs 5.0. With only the radiative loss of a perfect absorber with that gap, a film's efficiency would be 10.3%. That is as uncertain as the absorption near the edge.", "The shift exceeds the gap that it corrects, so the strength of the absorption near the edge is uncertain.", "The remaining notes are on the crystal's structure and ground state.", "In our tests on compounds of Rh, Ir, Pd, Pt or Au with oxygen or a halogen, so narrow a gap in r²SCAN was typically 45 to 65% narrower than HSE06's, which may itself be too wide."]}, "run_times": {"this_property": ["HSE06 single point with band energies (20 atoms, 90 k-points, bands at 4 k-points): 1.7 min on 16 vCPUs (AMD EPYC).", "r²SCAN single point with independent-particle optics, 2 runs (20 atoms, 180 k-points): 25 s (1 k-point for the optics, 65 empty bands) and 8.4 min (90 empty bands) on 4 vCPUs (AMD EPYC).", "Together these used 62 vCPU-minutes."]}}